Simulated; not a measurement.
{"formula": "Ba5SrO6", "space_group": "C2/m", "property": "barrier to an ion's migration", "of": {"ion": "Ba", "charge": 2, "mechanism": "vacancy", "path": "the easiest"}, "method": {"name": "r²SCAN in a supercell, on paths from nudged elastic bands in the learned potential PET-MAD", "program": "The DFT code, with UPET 0.3.1 and ASE 3.30 for the paths", "known_error": "For doubly charged ions in crystals without moments we have compared only four barriers with measurements, which plain r²SCAN missed by 0.1 to 0.3 eV, three of them too low."}, "notes": ["The barrier is the least energy, above the lowest form of one isolated vacancy, at which the hops that were found join into an endless path. The energy to make the vacancy, its binding to other defects, and zero-point motion are left out.", "The supercell has 60 atoms and repeats every 11.0 Å, with the crystal's lattice held. The vacancy is made by removing Ba²⁺, against a uniform background charge, so no polaron goes with it.", "The potential's own figures and the size corrections come from structures that the learned potential PET-MAD relaxed and DFT didn't. The potential was trained on r²SCAN, and has no notion of charge.", "Each energy has its own size correction, for the strain between the defect and its periodic copies, which the potential finds in a cell of 300 atoms. By a sum over point charges, the charge's interaction with its copies makes the barrier too high by about 0.7 eV divided by the static permittivity, which wasn't calculated.", "An element's sites are numbered in the order in which the structure lists them.", "The search follows a limited number of forms and hops, and can miss a lower path.", "Fixed settings of the search for hops, unless a run says otherwise: BFGS relaxes the defect's forms to 0.015 eV/Å or for 150 steps, whichever comes first. Each hop is first relaxed halfway along, in up to 5 of the roomiest ways past the atoms in between. Only hops that may bear on a barrier, and a few more, get a band, by one of those ways. Another way gets one only if its middle lies below that band's top, so a lower way can be missed. A band starts with 5 to 9 images between its ends, and has springs of 1 eV/Å² and the improved tangent. FIRE moves it to 0.3 eV/Å or for 25 steps, and then, with its top image climbing and looser limits for the others, to 0.04 eV/Å or for 80 steps. A band that passes a resting place is split there. A top image that hasn't settled is then moved on its own, by BFGS. A hop is given up if its ends relax to other places, if over 0.12 eV/Å is left on its top image, or if an atom jumps over 2.2 Å between images. In a larger cell BFGS relaxes each form and saddle to 0.01 eV/Å or for 110 steps, with a saddle kept from moving along its unstable mode, or along its band if none is found. It counts as lost there if its fastest atom's distance to one of its 4 nearest neighbours changes by over 0.3 Å. Any band still running 120 minutes into the search is stopped, and so is any relaxation at 180 minutes.", "Fixed settings of the denser bands in PET-MAD: up to 12 hops that still have no saddle, and may decide the easiest path or the barrier that was asked for, get such bands from two starts, and keep the lower. Those have 7 to 35 images between their ends, whatever number the run has set, and springs of 5 eV/Å². FIRE moves them whole for up to 250 steps, and only then do their top images climb, by BFGS. They are given up 220 minutes into the search, and in this potential the search's other two limits on time are 180 minutes longer than usual.", "Fixed settings of DFT's correction of a hop: it takes up to 10 quasi-Newton steps, which start from the potential's force constants and move no atom over 0.2 Å. They end once the next is predicted to change the energy by under 0.02 eV, or 0.06 after the last that is allowed, and that change is added. A saddle whose first forces reach 0.15 eV/Å (rms) is also tested by a step off it, if any step is left.", "The remaining notes are on the crystal's structure and ground state.", "The gap in r²SCAN is typically 20 to 30% too narrow, by our tests."], "structure": {"cell": {"a": 6.717, "b": 11.636, "c": 6.706, "beta": 109.49}, "sites": [["Ba", "2a", 0, 0, 0], ["Ba", "4g", 0, 0.3355, 0], ["Ba", "4h", 0, 0.1672, 0.5], ["Sr", "2d", 0, 0.5, 0.5], ["O", "4i", 0.2611, 0, 0.7452], ["O", "8j", 0.2415, 0.3398, 0.7439]], "relaxed_in": "r²SCAN", "starting_structure": "a calculated one from the Alexandria database"}, "values": {"barrier_eV": 1.32, "path_crosses_the_crystal": "along a", "hops_calculated_in_DFT": [{"between": "Ba2 and Ba2", "length_Å": 3.83, "direction": "along b", "saddle_above_the_lowest_form_eV": 1.01}, {"between": "Ba2 and Ba1", "length_Å": 3.87, "direction": "in the ab plane", "saddle_above_the_lowest_form_eV": 1.32}, {"between": "Ba2 and Ba3", "length_Å": 3.88, "direction": "in the bc plane", "saddle_above_the_lowest_form_eV": 1.34}, {"between": "Ba3 and Ba3", "length_Å": 3.87, "direction": "in the ab plane", "saddle_above_the_lowest_form_eV": 1.38}, {"between": "Ba2 and Ba3", "length_Å": 3.87, "direction": "along [101]", "saddle_above_the_lowest_form_eV": 1.41}, {"between": "Ba1 and Ba3", "length_Å": 3.88, "direction": "in the bc plane", "saddle_above_the_lowest_form_eV": 1.45}, {"between": "Ba2 and Ba1", "length_Å": 3.9, "direction": "along b", "saddle_above_the_lowest_form_eV": 1.48}, {"between": "Ba2 and Ba2", "length_Å": 3.9, "direction": "in the ab plane", "saddle_above_the_lowest_form_eV": 1.5}], "energy_above_the_lowest_form_eV": {"Ba2": 0.0, "Ba1": 0.01}, "neighbours_of_the_moving_ion": {"at_the_limiting_saddle": "2 O at 2.40 to 2.43 Å, 2 more O at 2.83 to 2.95 Å and 3 Ba at 3.27 to 3.73 Å", "nearest_other_atom_there": "Sr at 3.77 Å", "nearest_O_there_had_they_not_moved": "1.99 to 2.04 Å", "nearest_O_when_it_is_on_its_lattice_site": "6 at 2.73 to 2.83 Å"}, "size_correction_in_the_barrier_eV": 0.1, "by_the_learned_potential_alone": {"barrier_eV": 1.26, "energies_along_the_limiting_hop_without_size_correction_eV": [0.03, 0.15, 0.41, 0.97, 1.19, 0.93, 0.4, 0.12, 0.0], "limiting_hop_bows_by_Å": 0.5}}, "ground_state": {"method": "r²SCAN", "program": "dft", "energy_above_hull_meV_per_atom": 13, "magnetic_order": "none"}, "notes_on_the_results": {"notes": ["As the potential relaxes it, without DFT, the vacancy is lowest at Ba2. It is 0.01 eV higher at Ba1 and 0.19 eV higher at Ba3.", "For the lowest vacancy and the other form, DFT's energy is that of a structure which the potential relaxed and DFT didn't, since DFT's forces on it were already small.", "On the potential's vacancy and saddle, r²SCAN found forces of 0.06 eV/Å (rms). Relaxing the saddle in r²SCAN moved atoms by up to 0.06 Å. That took 1 step for the saddle.", "Of 12 candidate hops, the potential has a finished band for 9. The search dropped 3 of the 12 beforehand, for lying over about 5 eV halfway or for sliding to another resting place. With no correction for the cell's size, it has the limiting hop's top at 1.19 eV. The lowest hop that this calculation left to the potential is one from Ba3 to Ba3, of 3.89 Å along b, with its top at 1.53 eV.", "By the potential alone, on structures that it relaxed and with its size corrections, joining hops into one network in the ac plane takes 0.07 eV more than its own easiest path.", "Joining hops into one network in all three directions takes 1.38 eV, by a calculation that rests partly on structures which only the potential relaxed.", "In the supercell the potential has 1.19 eV for the saddle that limits its own easiest path, and on the same structures, with no atom moved, a second potential, PET-OMat, has 1.38 eV."]}, "run_times": {"this_property": ["The learned potential PET-MAD, relaxations and nudged elastic bands for a vacancy's hops, then single points of the smaller cell in PET-OMat (59 atoms, at least 9 paths, minima and saddles relaxed again with 299 atoms): 5.2 min on 16 vCPUs (AMD EPYC).", "The learned potential PET-MAD, finite-difference Hessian to precondition DFT's steps, 10 runs (59 atoms): 38 to 51 s each on 4 vCPUs (AMD EPYC), summing to 7.2 min.", "r²SCAN single point, 18 runs (59 atoms, 1 k-point, charged cell): 12 to 58 s each on 4 vCPUs, summing to 8.9 min.", "Together these used 2.5 vCPU-hours."]}}